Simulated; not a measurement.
{"formula": "C4H12AlLi", "space_group": "P2_1/c", "property": "band gap", "method": {"name": "HSE06, without phonons or spin–orbit coupling, but for the values that name the coupling", "program": "dft", "known_error": "In our tests on crystals other than halides to which it gave 4 to 6 eV, HSE06 missed 14 measured band gaps by 0.4 eV on average, nearly always too narrow, and 28 edges of absorption by as much, either way."}, "structure": {"cell": {"a": 6.199, "b": 11.378, "c": 10.473, "beta": 117.81}, "sites": [["Li", "4e", 0.1671, 0.0651, 0.2731], ["Al", "4e", 0.2046, 0.6929, 0.254], ["C", "4e", 0.0949, 0.1558, 0.4363], ["C", "4e", 0.1968, 0.6337, 0.7849], ["C", "4e", 0.201, 0.6027, 0.4203], ["C", "4e", 0.5048, 0.6429, 0.241], ["H", "4e", 0.0306, 0.6096, 0.791], ["H", "4e", 0.0482, 0.6082, 0.4458], ["H", "4e", 0.0421, 0.1931, 0.5142], ["H", "4e", 0.1424, 0.0642, 0.4724], ["H", "4e", 0.1976, 0.5926, 0.6903], ["H", "4e", 0.2498, 0.5096, 0.4248], ["H", "4e", 0.2648, 0.2015, 0.4584], ["H", "4e", 0.3578, 0.6052, 0.8831], ["H", "4e", 0.3528, 0.6434, 0.5144], ["H", "4e", 0.388, 0.0859, 0.1663], ["H", "4e", 0.4479, 0.5934, 0.1404], ["H", "4e", 0.6148, 0.7189, 0.2428]], "relaxed_in": "r²SCAN+rVV10", "starting_structure": "a measured one from the Crystallography Open Database"}, "values": {"band_gap_eV": 5.85, "gap_type": "direct", "valence_top_at": "Γ", "conduction_bottom_at": "Γ", "least_direct_gap_eV": 5.85, "band_gap_with_spin_orbit_eV": 5.85}, "ground_state": {"method": "r²SCAN+rVV10", "program": "dft", "energy_above_hull_meV_per_atom": 45, "band_gap_eV": 4.9, "magnetic_order": "none"}, "notes_on_the_results": {"notes": ["Spin–orbit coupling doesn't change the gap in r²SCAN on this structure, and so is taken not to change HSE06's.", "The remaining notes are on the crystal's structure and ground state.", "Its volume ends 7% smaller than in the measured structure from which it began. The calculation leaves out thermal and zero-point expansion."]}, "run_times": {"this_property": ["HSE06 single point with band energies (72 atoms, 12 k-points, bands at 6 k-points): 24 s on 32 vCPUs (AMD EPYC).", "r²SCAN single point, 2 runs (72 atoms): 8 s (20 k-points) and 17 s (60 k-points) on 16 vCPUs (AMD EPYC).", "r²SCAN single point with band energies, 2 runs (72 atoms, 20 k-points): 8 s (bands at 5 k-points) and 18 s (bands at 63 k-points) on 16 vCPUs (AMD EPYC).", "r²SCAN+SOC single point with band energies (72 atoms, 20 k-points, with a search for the band edges over many further k-points): 21 s on 16 vCPUs (AMD EPYC).", "Together these used 32 vCPU-minutes.", "Of these, the runs added for a study of the band edges with spin–orbit coupling (methods run: r²SCAN, r²SCAN+SOC) used 19 vCPU-minutes.", "A calculation may also rest on runs that weren't added for it."]}}